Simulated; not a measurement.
{"series": "Ions by the loss of SH from AlClₙ(SH), in the gas", "what_changes": "the number of Cl ligands, n", "about": "These values are gathered from the members' own records, and the series may have further members that aren't given here. A pair of members is compared in the methods that have both. The methods disagree on it if two put it in opposite orders, each by more than any stated margin, and it's otherwise too close to tell if one is within that margin. Signs are counted likewise. A percentage is null where the mean size is within the margin. Agreement between methods doesn't show that they're right.", "quantities": [{"quantity": "the threshold at 0 K of dissociative attachment, with the electron on what is lost, in eV", "methods_and_checks": ["A threshold is the least energy that an electron has to bring for the parts at rest, with no barrier or resonance calculated, and a negative one means that the step gives out energy. Single points in PySCF, in a triple-zeta basis with diffuse functions (quadruple zeta for CCSD(T)), on ωB97X-D3(BJ) structures, with a shared spin–orbit shift and, unless the value is vertical, zero-point energy. A member may never have been made. Each ion has the lowest form that any start reached. Other isomers weren't searched for, and may lie lower. Thresholds of attachment aren't checked against measurements."], "members": [{"member": "e⁻ + Al(SH) → Al + SH⁻", "ωB97M-V": 1.71, "PBE0-D3(BJ)": 1.64, "r²SCAN-D4": 1.6, "B2GP-PLYP-D3(BJ)": 1.68, "CCSD(T)": 1.64}, {"member": "e⁻ + AlCl(SH) → AlCl + SH⁻", "ωB97M-V": -0.42, "PBE0-D3(BJ)": -0.04, "r²SCAN-D4": 0.09, "B2GP-PLYP-D3(BJ)": -0.16, "CCSD(T)": -0.27}, {"member": "e⁻ + AlCl2(SH) → AlCl2 + SH⁻", "ωB97M-V": 1.78, "PBE0-D3(BJ)": 1.68, "r²SCAN-D4": 1.65, "B2GP-PLYP-D3(BJ)": 1.75, "CCSD(T)": 1.76}], "agreement": {"margin": 0.05, "all methods": {"on_each_member's_sign": {"agree": 2, "disagree": 1}, "on_each_pair's_order": {"agree": 2, "disagree": 0, "too_close_to_tell": 1}}, "PBE0-D3(BJ) against ωB97M-V": {"on_each_member's_sign": {"agree": 2, "disagree": 0, "too_close_to_tell": 1}, "on_each_pair's_order": {"agree": 2, "disagree": 0, "too_close_to_tell": 1}, "mean_difference": 0.07, "mean_absolute_difference_as_percent_of_the_mean_size": 14.1, "mean_absolute_difference_in_changes_between_members_as_percent_of_their_mean_size": 21.8}, "r²SCAN-D4 against ωB97M-V": {"on_each_member's_sign": {"agree": 2, "disagree": 1}, "on_each_pair's_order": {"agree": 2, "disagree": 0, "too_close_to_tell": 1}, "mean_difference": 0.09, "mean_absolute_difference_as_percent_of_the_mean_size": 19.2, "mean_absolute_difference_in_changes_between_members_as_percent_of_their_mean_size": 29.1}, "B2GP-PLYP-D3(BJ) against ωB97M-V": {"on_each_member's_sign": {"agree": 3, "disagree": 0}, "on_each_pair's_order": {"agree": 3, "disagree": 0}, "mean_difference": 0.0667, "mean_absolute_difference_as_percent_of_the_mean_size": 8.2, "mean_absolute_difference_in_changes_between_members_as_percent_of_their_mean_size": 13.2}, "CCSD(T) against ωB97M-V": {"on_each_member's_sign": {"agree": 3, "disagree": 0}, "on_each_pair's_order": {"agree": 3, "disagree": 0}, "mean_difference": 0.02, "mean_absolute_difference_as_percent_of_the_mean_size": 6.1, "mean_absolute_difference_in_changes_between_members_as_percent_of_their_mean_size": 10.0}}}, {"quantity": "the threshold at 0 K of dissociative ionisation, in eV", "methods_and_checks": ["A threshold is the least energy that an electron has to bring for the parts at rest, with no barrier or resonance calculated, and a negative one means that the step gives out energy. Single points in PySCF, in a triple-zeta basis with diffuse functions (quadruple zeta for CCSD(T)), on ωB97X-D3(BJ) structures, with a shared spin–orbit shift and, unless the value is vertical, zero-point energy. A member may never have been made. Each ion has the lowest form that any start reached. Other isomers weren't searched for, and may lie lower. The check that follows covers only the members that are marked as within it. On 16 measured thresholds of dissociative ionisation (of halomethanes, three hydrides and three carbonyls), ωB97M-V is off by a mean of 0.25 eV (2.1%), which passes the limit of 3% that was set beforehand, as do its trends."], "members": [{"member": "e⁻ + Al(SH) → Al⁺ + SH + 2 e⁻", "ωB97M-V": 9.63, "PBE0-D3(BJ)": 9.91, "r²SCAN-D4": 9.97, "B2GP-PLYP-D3(BJ)": 9.74, "CCSD(T)": 9.86}, {"member": "e⁻ + AlCl(SH) → AlCl⁺ + SH + 2 e⁻", "ωB97M-V": 11.13, "PBE0-D3(BJ)": 11.28, "r²SCAN-D4": 11.27, "B2GP-PLYP-D3(BJ)": 11.15, "CCSD(T)": 11.22}, {"member": "e⁻ + AlCl2(SH) → AlCl2⁺ + SH + 2 e⁻", "ωB97M-V": 11.77, "PBE0-D3(BJ)": 11.81, "r²SCAN-D4": 11.81, "B2GP-PLYP-D3(BJ)": 11.74, "CCSD(T)": 11.83}], "agreement": {"margin": 0.05, "all methods": {"on_each_member's_sign": {"agree": 3, "disagree": 0}, "on_each_pair's_order": {"agree": 3, "disagree": 0}}, "PBE0-D3(BJ) against ωB97M-V": {"on_each_member's_sign": {"agree": 3, "disagree": 0}, "on_each_pair's_order": {"agree": 3, "disagree": 0}, "mean_difference": 0.157, "mean_absolute_difference_as_percent_of_the_mean_size": 1.4, "mean_absolute_difference_in_changes_between_members_as_percent_of_their_mean_size": 11.2}, "r²SCAN-D4 against ωB97M-V": {"on_each_member's_sign": {"agree": 3, "disagree": 0}, "on_each_pair's_order": {"agree": 3, "disagree": 0}, "mean_difference": 0.173, "mean_absolute_difference_as_percent_of_the_mean_size": 1.6, "mean_absolute_difference_in_changes_between_members_as_percent_of_their_mean_size": 14.0}, "B2GP-PLYP-D3(BJ) against ωB97M-V": {"on_each_member's_sign": {"agree": 3, "disagree": 0}, "on_each_pair's_order": {"agree": 3, "disagree": 0}, "mean_difference": 0.0333, "mean_absolute_difference_as_percent_of_the_mean_size": 0.5, "mean_absolute_difference_in_changes_between_members_as_percent_of_their_mean_size": 6.5}, "CCSD(T) against ωB97M-V": {"on_each_member's_sign": {"agree": 3, "disagree": 0}, "on_each_pair's_order": {"agree": 3, "disagree": 0}, "mean_difference": 0.127, "mean_absolute_difference_as_percent_of_the_mean_size": 1.2, "mean_absolute_difference_in_changes_between_members_as_percent_of_their_mean_size": 7.9}}}, {"quantity": "the threshold at 0 K of dissociative attachment, with the electron on what remains, in eV", "methods_and_checks": ["A threshold is the least energy that an electron has to bring for the parts at rest, with no barrier or resonance calculated, and a negative one means that the step gives out energy. Single points in PySCF, in a triple-zeta basis with diffuse functions (quadruple zeta for CCSD(T)), on ωB97X-D3(BJ) structures, with a shared spin–orbit shift and, unless the value is vertical, zero-point energy. A member may never have been made. Each ion has the lowest form that any start reached. Other isomers weren't searched for, and may lie lower. Thresholds of attachment aren't checked against measurements."], "members": [{"member": "e⁻ + Al(SH) → Al⁻ + SH", "ωB97M-V": 3.66, "PBE0-D3(BJ)": 3.32, "r²SCAN-D4": 3.22, "B2GP-PLYP-D3(BJ)": 3.56, "CCSD(T)": 3.46}, {"member": "e⁻ + AlCl(SH) → AlCl⁻ + SH", "ωB97M-V": 1.83, "PBE0-D3(BJ)": 1.87, "r²SCAN-D4": 1.98, "B2GP-PLYP-D3(BJ)": 1.92, "CCSD(T)": 1.83}, {"member": "e⁻ + AlCl2(SH) → AlCl2⁻ + SH", "ωB97M-V": 1.61, "PBE0-D3(BJ)": 1.65, "r²SCAN-D4": 1.76, "B2GP-PLYP-D3(BJ)": 1.68, "CCSD(T)": 1.66}], "agreement": {"margin": 0.05, "all methods": {"on_each_member's_sign": {"agree": 3, "disagree": 0}, "on_each_pair's_order": {"agree": 3, "disagree": 0}}, "PBE0-D3(BJ) against ωB97M-V": {"on_each_member's_sign": {"agree": 3, "disagree": 0}, "on_each_pair's_order": {"agree": 3, "disagree": 0}, "mean_difference": -0.0867, "mean_absolute_difference_as_percent_of_the_mean_size": 5.9, "mean_absolute_difference_in_changes_between_members_as_percent_of_their_mean_size": 18.5}, "r²SCAN-D4 against ωB97M-V": {"on_each_member's_sign": {"agree": 3, "disagree": 0}, "on_each_pair's_order": {"agree": 3, "disagree": 0}, "mean_difference": -0.0467, "mean_absolute_difference_as_percent_of_the_mean_size": 10.4, "mean_absolute_difference_in_changes_between_members_as_percent_of_their_mean_size": 28.8}, "B2GP-PLYP-D3(BJ) against ωB97M-V": {"on_each_member's_sign": {"agree": 3, "disagree": 0}, "on_each_pair's_order": {"agree": 3, "disagree": 0}, "mean_difference": 0.02, "mean_absolute_difference_as_percent_of_the_mean_size": 3.7, "mean_absolute_difference_in_changes_between_members_as_percent_of_their_mean_size": 9.3}, "CCSD(T) against ωB97M-V": {"on_each_member's_sign": {"agree": 3, "disagree": 0}, "on_each_pair's_order": {"agree": 3, "disagree": 0}, "mean_difference": -0.05, "mean_absolute_difference_as_percent_of_the_mean_size": 3.5, "mean_absolute_difference_in_changes_between_members_as_percent_of_their_mean_size": 12.2}}}]}